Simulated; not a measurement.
{"material": "amorphous Y₅₉Si₄₁ oxide", "nominal_atomic_percent": {"O": 63.03, "Si": 15.16, "Y": 21.81}, "how_its_cells_were_made": "The learned potential PET-MAD-S 1.6 cooled 6 melts of about 100 atoms (starting temperature 4000 to 4400 K) at 87 to 96 K/ps, with its pressure corrected to DFT's, to 45% of their starting temperature, and then to 300 K in a few ps. VASP, in r²SCAN+rVV10 without spin, then relaxed each glass's atoms and volume at 0 K. Springs kept the hot anions from pairing. So fast a quench leaves more disorder than a real glass has, and the composition may really crystallise or unmix.", "cell": "Number 4 of 6. One cell's values scatter about the glass's.", "atoms_in_the_cell": {"O": 63, "Si": 15, "Y": 22}, "structure": {"method": "A learned potential's quench, last relaxed in r²SCAN+rVV10 by our DFT code.", "cubic_cell_side_angstrom": 10.961, "positions_angstrom": {"O": [[5.7, 7.67, 5.38], [3.26, 1.44, 5.14], [2.96, 5.5, 6.02], [5.68, 3.12, 0.64], [9.77, 4.96, 4.18], [10.09, 4.27, 7.64], [7.82, 0.29, 3.27], [5.95, 5.91, 1.3], [3.58, 3.64, 8.36], [2.43, 7.82, 8.46], [4.45, 1.15, 2.79], [6.06, 10.84, 1.03], [3.05, 3.36, 3.15], [10.1, 2.82, 2.96], [7.71, 6.52, 6.78], [10.23, 10.17, 2.2], [0.57, 9.99, 10.17], [8.68, 9.08, 5.6], [0.9, 1.78, 6.96], [3.81, 6.86, 3.79], [0.24, 2.43, 0.76], [3.89, 5.42, 10.34], [5.69, 5.06, 5.85], [2.95, 0.41, 0.43], [1.13, 3.51, 5.1], [8.9, 7.67, 2.64], [1.83, 10.12, 2.64], [8.57, 2.15, 0.74], [5.72, 2.57, 6.94], [7.7, 3.5, 5.46], [9.01, 0.39, 6.81], [6.89, 9.78, 7.58], [9.74, 2.39, 5.29], [7.51, 6.25, 4.24], [8.78, 10.81, 10.54], [0.37, 6.9, 6.85], [7.32, 8.59, 10.93], [4.9, 9.2, 9.39], [5.75, 8.42, 2.65], [4.64, 1.27, 9.49], [0.69, 7.89, 1.8], [0.17, 8.99, 4.32], [0.62, 0.79, 4.55], [2.15, 5.27, 1.48], [8.5, 6.58, 9.35], [7.8, 3.58, 2.98], [2.16, 1.06, 9.1], [7.35, 1.71, 9.36], [9.88, 1.97, 9.28], [2.55, 8.02, 5.83], [3.46, 8.46, 0.42], [9.61, 4.58, 0.94], [5.36, 2.93, 4.3], [5.91, 6.75, 8.62], [7.38, 4.44, 8.51], [1.2, 6.31, 4.22], [4.1, 9.48, 4.22], [1.43, 4.82, 9.31], [10.91, 6.92, 10.22], [3.0, 3.05, 10.77], [3.63, 10.37, 7.19], [1.04, 9.61, 7.08], [9.43, 9.31, 8.21]], "Si": [[0.48, 9.13, 2.73], [8.42, 9.8, 7.05], [3.21, 1.52, 10.26], [0.44, 2.12, 5.44], [3.9, 2.21, 3.88], [2.9, 4.32, 9.66], [6.66, 6.31, 5.54], [7.36, 6.08, 8.34], [6.07, 3.49, 5.66], [8.7, 1.42, 10.23], [1.47, 8.03, 7.15], [9.84, 3.02, 1.36], [8.97, 3.52, 4.17], [2.62, 6.59, 4.93], [4.89, 8.09, 3.96]], "Y": [[4.96, 8.65, 7.33], [4.23, 4.54, 1.54], [9.77, 7.16, 4.73], [6.49, 10.53, 9.87], [0.72, 0.35, 0.95], [10.13, 5.05, 9.69], [1.83, 6.94, 0.25], [10.95, 0.19, 8.3], [5.73, 3.29, 9.45], [3.6, 1.6, 7.3], [9.52, 10.88, 4.47], [5.4, 7.38, 10.73], [4.1, 10.1, 1.94], [6.56, 1.79, 2.2], [7.7, 9.43, 2.01], [1.17, 4.74, 6.98], [2.78, 9.73, 9.48], [2.23, 10.25, 5.14], [8.64, 2.74, 7.4], [7.92, 5.74, 2.17], [1.0, 4.45, 3.09], [9.51, 8.49, 10.19]]}}, "density": {"method": "The volume that VASP's r²SCAN+rVV10 gave after the learned potential's quench.", "known_error": "It was 4% from the measured density (root mean square) in 45 oxide glasses and dense films.", "g_per_cm3": 4.27}, "thermal_conductivity": {"method": "Calculated by the harmonic theory of Allen and Feldman, in r²SCAN+rVV10 without spin, by our plane-wave PAW DFT code. That relaxed the cell's atoms again at its volume, to 0.003 eV/Å, and found its force constants by perturbation theory, at 500 eV and Γ. They were interpolated to 4×4×4 wavevectors, with the long-ranged forces of the Born charges. A mode's diffusivity sums its couplings to the others by the heat flux, and we gave that sum's delta function a Gaussian's standard deviation of 1.2 meV, which is four spacings of the lower half of the modes. The modes have Bose–Einstein statistics, and the structure is frozen at every temperature. Anharmonicity, the long free paths of sound waves, any electrons' heat and a film's interfaces are left out.", "known_error": "It usually reads low, and it failed its check on films. For about 55 bulk oxide glasses at room temperature, it gave a median 0.8 of the measured value, and 0.65 to 1.1 for eight in ten. About a quarter of those were measured as diffusivities, which we multiplied by our own heat capacities. For 19 oxide and nitride films the median was 0.8 too, but that range was 0.5 to 1.6, and it predicted the changes between one laboratory's films no better than assuming none. In–Zn and In–Ga–Zn oxides read 0.45 to 0.75, and no oxide of Hf or Zr could be checked. Other temperatures are nearly unchecked, and the cold values can be much lower still, as Si₃N₄'s was at 100 K.", "cautions": ["Some of these results are doubtful; see the notes after them."], "at_300_k_w_per_m_k": 0.811, "along_x_y_and_z_at_300_k_w_per_m_k": [0.784, 0.812, 0.837], "by_temperature_w_per_m_k": {"100 K": 0.446, "150 K": 0.595, "200 K": 0.695, "250 K": 0.763, "300 K": 0.811, "400 K": 0.872, "500 K": 0.907, "600 K": 0.929}, "notes_on_the_results": {"cautions": ["In this cell, some interpolated modes away from Γ are imaginary, and are left out."]}}, "dielectric_response": {"method": "Perturbation theory in r²SCAN+rVV10 by our DFT code, on a shifted 2×2×2 mesh, with the ions' part from the harmonic modes at Γ. One soft mode can dominate that part in a cell.", "known_error": "These weren't themselves checked against measurements. In 356 oxide cells both constants were a median 2% above those of a method in VASP, whose static constant erred by about 25% against measured oxides. That one was 1.6 to 1.8 times too high for five of nine films with much La or Zr, and only 0.4 to 0.6 of the four highest measured constants, those of Nb₂O₅, SrTa₂O₆, LaLuO₃ and a bismuth borate.", "electronic_dielectric_constant": 3.3, "static_dielectric_constant": 13.5, "mean_born_charges_e": {"O": -2.06, "Si": 3.23, "Y": 3.7}}, "run_times": ["r²SCAN+rVV10 relaxation, perturbation theory with a field and Allen–Feldman sums in our DFT code (100 atoms): 560 s on 16 vCPUs (AMD EPYC)."]}